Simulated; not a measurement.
{"formula": "AgCoF6", "space_group": "P-1", "property": "orbital make-up of the electronic states", "method": {"name": "r²SCAN+U+rVV10 (U = 2.3 eV on Co), with Löwdin's projections of the states", "program": "our DFT code", "known_error": "In our tests on eleven compounds of Cr to Ni, VASP's U, which acts on other orbitals than our DFT code's, gave the d states 1 to 9 points more of the valence edge, in one made the lowest empty state another band's, and moved the d states' centre up by up to 0.4 eV and the anion's p down by up to 0.6 in the five where those were compared, while another choice of orbitals often changes a share by 10 to 60% of itself."}, "notes": ["Our DFT code projects the states on free atoms' orbitals, made orthogonal by Löwdin's method, and our own script averages over energy, so counts and shares are approximate.", "A shell's centre is the mean energy of the middle 80% of its filled states, over all its element's atoms, and its marks are the means around their 10% and 90% points. Its count includes its share of the bonds, so a formally empty shell has one too.", "What a shell has below the lowest energy that is counted, as in the 2s bands of N, O and F, is left out, so its count can be short.", "Energies are from the valence-band top, and states are counted down to −12 eV. A shell may have gaps between its marks, so its centre is a mean and needn't be a level. Weight in a distant band can pull a mark far out, and the centre too.", "The U lowers the filled states of the shell that it acts on and raises the empty ones, so these figures depend on its size.", "The shares of the highest filled and the lowest empty state are means over any states that are degenerate with them. Those within 0.3 eV can differ, since a flatter band nearby can outweigh that state.", "The rest of the states lies in shells that aren't named, such as most elements' outer s, or in no orbital, as between the atoms. Most metals' empty p shells aren't projected on, so their neighbours' counts and shares take in part of that weight.", "The remaining notes are on the crystal's structure and ground state.", "In our tests on five chlorides and bromides, the gap in r²SCAN with a U was up to 1.5 eV too narrow. We have tested no fluoride, whose gap may be several eV too narrow.", "r²SCAN+U+rVV10 can choose the wrong magnetic order, or give one to a crystal that really has none."], "caution": "The crystal's structure or ground state is in some doubt; see the notes after the results.", "structure": {"cell": {"a": 4.846, "b": 4.898, "c": 5.343, "alpha": 64.71, "beta": 89.09, "gamma": 63.6}, "sites": [["Ag", "1a", 0, 0, 0], ["Co", "1f", 0.5, 0, 0.5], ["F", "2i", 0.1056, 0.1456, 0.2536], ["F", "2i", 0.2424, 0.1749, 0.7477], ["F", "2i", 0.456, 0.4161, 0.2861]], "relaxed_in": "r²SCAN+U+rVV10 (U = 2.3 eV on Co)", "starting_structure": "a calculated one, made by putting other elements into a structure from the Materials Project or the Crystallography Open Database and relaxing it with the learned potential PET-OMat"}, "values": {"filled_shells": {"Ag 4d": {"electrons_per_atom": 8.9, "centre_eV": -3.42, "lower_mark_eV": -6.1, "upper_mark_eV": -0.9}, "Co 3d": {"electrons_per_atom": 6.6, "centre_eV": -4.65, "lower_mark_eV": -6.9, "upper_mark_eV": -1.2}, "F 2p": {"electrons_per_atom": 5.6, "centre_eV": -2.9, "lower_mark_eV": -5.6, "upper_mark_eV": -1.2}}, "shares_within_0.3_eV_of_the_valence_band_top_percent": {"F 2p": 60, "Ag 4d": 22, "Co 3d": 15, "the rest": 3}, "shares_within_0.3_eV_of_the_conduction_band_bottom_percent": {"F 2p": 50, "Ag 4d": 43, "Co 3d": 5, "the rest": 3}, "shares_of_the_highest_filled_state_percent": {"F 2p": 59, "Ag 4d": 24, "Co 3d": 14, "the rest": 3}, "shares_of_the_lowest_empty_state_percent": {"F 2p": 47, "Ag 4d": 44, "Co 3d": 5, "the rest": 4}}, "ground_state": {"method": "r²SCAN+U+rVV10", "program": "our DFT code", "energy_above_hull_meV_per_atom": 14, "magnetic_order": "antiferromagnetic"}, "notes_on_the_results": {"notes": ["The remaining notes are on the crystal's structure and ground state.", "The electrons with a U may settle in several states, and this is the lowest that a search found in this cell."]}, "run_times": {"this_property": ["Our DFT code, r²SCAN+U+rVV10 single point with density of states (16 atoms, 144 k-points, 968-point k-mesh for the density of states, spin-polarised): 77 s on 16 vCPUs (AMD EPYC)."]}}